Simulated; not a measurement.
{"formula": "CeMn2UO8", "space_group": "I-4", "property": "band gap", "method": {"name": "HSE06, without phonons or spin–orbit coupling, but for the values that name the coupling", "program": "dft", "known_error": "In our tests on 44 magnetic insulators of 3d metals, HSE06 missed the measured gap, mostly an edge of absorption, by 0.7 eV on average, and was usually too wide."}, "notes": ["The least direct gap is taken within one spin.", "HSE06's band edges were sought on its k-mesh, at points where the ground state's bands lie at or near their edges, and where its own levels pointed to a narrower gap. So a place that symmetry doesn't fix is usually taken from those bands, and is only rough.", "That is with the moments along c, and is only an estimate, since a magnet's band edges may be other states in the two methods.", "Coordinates of k are in the reciprocal axes of the conventional cell.", "The remaining notes are on the crystal's structure and ground state.", "r²SCAN+U can choose the wrong magnetic order, or give one to a crystal that really has none."], "values": {"band_gap_eV": 1.84, "gap_type": "indirect, but nearly direct", "valence_top_at": "zone-boundary point k = (0.5, 0.5, 0.5)", "conduction_bottom_at": "near k = (0.58, 0.28, 0.05)", "least_direct_gap_eV": 1.86, "least_direct_gap_at": "zone-boundary point k = (0.5, 0.5, 0.5)", "band_gap_with_spin_orbit_eV": 1.87, "sizes_of_the_largest_moments_within_atomic_spheres_μB": {"Mn": 3.24, "U": 0.17}}, "structure": {"cell": {"a": 5.205, "c": 10.812}, "sites": [["Ce", "2a", 0, 0, 0], ["Mn", "2b", 0, 0, 0.5], ["Mn", "2c", 0, 0.5, 0.25], ["U", "2d", 0, 0.5, 0.75], ["O", "8g", 0.1648, 0.2837, 0.5743], ["O", "8g", 0.1864, 0.7821, 0.1869]], "relaxed_in": "r²SCAN+U (U = 1 eV on Ce, 1.7 eV on Mn and 1 eV on uranium)", "starting_structure": "a calculated one from the Alexandria database"}, "ground_state": {"method": "r²SCAN+U", "program": "dft", "energy_above_hull_meV_per_atom": 155, "band_gap_eV": 0.67, "band_gap_with_spin_orbit_eV": 0.7, "magnetic_order": "ferromagnetic"}, "notes_on_the_results": {"notes": ["Both edges belong to the majority spin.", "The gap with spin–orbit coupling is HSE06's, plus the 0.03 eV that the coupling adds to the gap in r²SCAN+U on this structure."]}, "run_times": {"this_property": ["HSE06 single point with band energies (12 atoms, 4×4×4 k-mesh, bands at 2 k-points, spin-polarised): 73 s on 16 vCPUs (Intel Xeon)."]}}